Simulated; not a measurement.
{"material": "Ir(111) on ReO₃(110) (rhenium trioxide structure)", "family": "metal films on metallic oxides", "design": {"metal": "Ir(111)", "substrate": "ReO3(110)"}, "interface": "Ir(111) on ReO₃(110) (rhenium trioxide structure)", "metal_structure": "fcc", "model": "A clean film on a clean face, at 0 K. It is strained to a common cell with at least six of its atoms to a layer, and never to a smaller one or a multiple of that, even where the two lattices match, so it usually meets the face at many different sites. The work of adhesion is the work to part them, or twice the metal's surface energy if that is less. The contact angle follows from it by the Young–Dupré equation.", "method": "r²SCAN+rVV10 with PAW at 450 eV, in the DFT code. The learned potential PET-MAD searched for the face's reconstruction and the film's placing, and DFT relaxed the lowest that it found, with the ceramic's lower half held and the film's outer layers rigid. There is no dipole correction. The ceramic's surface energy is that of the lowest reconstruction that PET-MAD found in short searches of the face's smallest cell and of larger ones, by r²SCAN+rVV10, with its own PAW datasets and a smooth cutoff centred on 540 eV. It was relaxed on the slab's top, and the underside's share was taken off, so that the value is for a slab with it on both faces. A longer search might lower it. Each material's crystal, the ceramic's surface energy, the metal's and an insulator's band edges were calculated once beforehand, and aren't among this design's timed runs. The crystals and edges are from the DFT code, and a surface energy whose method isn't given above is from the DFT code.", "check_against_measurements": {"summary": "No measurement of wetting was found for these crystals, so the values are unchecked. On insulating oxides and halides, the same method's changes were 0.73 J/m² off, against 0.84 for predicting none.", "properties": {}}, "known_limit": "There is no Hubbard U, and no spin unless the metal is a magnet, so the oxide's metal ions at the cut face may be poorly described.", "warnings": ["This face is polar, so half of its outermost plane was moved to the slab's other side. A real one may be compensated otherwise."], "caution": "Some of these results are doubtful; see the notes after them.", "work_of_adhesion_J_per_m2": null, "work_to_part_J_per_m2": null, "work_to_part_before_sides_relax_J_per_m2": null, "work_to_part_by_PET_MAD_J_per_m2": null, "given_back_as_sides_relax_J_per_m2": null, "contact_angle_degrees": null, "metal_surface_energy_J_per_m2": 2.91, "ceramic_surface_energy_mean_of_both_faces_J_per_m2": 0.85, "first_layer_above_highest_ceramic_atom_angstrom": 2.03, "first_layer_to_nearest_ceramic_atom": {"Ir–O": {"least_angstrom": 1.98, "mean_angstrom": 2.85, "film_atoms": 12, "film_atoms_near_the_least": 4, "near_means_within_angstrom": 0.35}, "Ir–Re": {"least_angstrom": 3.73, "mean_angstrom": 4.14, "film_atoms": 12, "film_atoms_near_the_least": 4, "near_means_within_angstrom": 0.35}}, "in_the_top_angstrom_of_a_cell_of_the_bare_face": "1 O, for the reconstruction under the film", "area_angstrom2": 79.1, "film_principal_strains": [0.062, -0.0245], "angle_as_laid_between_film_shortest_in_plane_bond_and_face_shortest_repeat_degrees": 27.9, "k_mesh": [5, 2, 1], "crystals": ["ReO₃ is indexed in Pm-3m, with a = 3.740 Å, as DFT relaxed it. It started from the Crystallography Open Database's entry 1010031, which PET-MAD relaxed first."], "structure_relaxed_by_PET_MAD": {"cell_angstrom": [[-5.29, 0.0, 0.0], [0.0, -14.961, 0.0], [0.0, 0.0, 30.775]], "elements": ["O", "O", "O", "O", "Re", "Re", "Re", "Re", "O", "O", "O", "O", "O", "O", "O", "O", "O", "O", "O", "O", "Re", "Re", "Re", "Re", "O", "O", "O", "O", "O", "O", "O", "O", "O", "O", "O", "O", "Re", "Re", "Re", "Re", "O", "O", "O", "O", "O", "O", "O", "O", "O", "O", "O", "O", "Re", "Re", "Re", "Re", "O", "O", "O", "O", "O", "O", "O", "O", "Ir", "Ir", "Ir", "Ir", "Ir", "Ir", "Ir", "Ir", "Ir", "Ir", "Ir", "Ir", "Ir", "Ir", "Ir", "Ir", "Ir", "Ir", "Ir", "Ir", "Ir", "Ir", "Ir", "Ir", "Ir", "Ir", "Ir", "Ir", "Ir", "Ir", "Ir", "Ir", "Ir", "Ir", "Ir", "Ir", "Ir", "Ir", "Ir", "Ir", "Ir", "Ir", "Ir", "Ir", "Ir", "Ir", "Ir", "Ir"], "positions_angstrom": [[-0.023, -11.22, 5.5], [-0.023, -7.48, 5.5], [-0.023, -3.739, 5.5], [-0.023, -14.96, 5.5], [-5.28, -11.224, 7.196], [-5.28, -7.484, 7.196], [-5.28, -3.743, 7.196], [-5.28, -0.003, 7.196], [-5.279, -9.351, 7.261], [-5.279, -5.611, 7.261], [-5.279, -1.871, 7.261], [-5.279, -13.092, 7.261], [-3.839, -11.221, 8.269], [-3.839, -7.48, 8.269], [-3.839, -3.74, 8.269], [-3.839, -14.961, 8.269], [-1.383, -11.221, 8.324], [-1.383, -7.48, 8.324], [-1.383, -3.74, 8.324], [-1.383, -14.961, 8.324], [-2.642, -11.221, 9.772], [-2.642, -7.48, 9.772], [-2.642, -3.74, 9.772], [-2.642, -14.961, 9.772], [-2.646, -9.35, 9.753], [-2.646, -5.61, 9.753], [-2.646, -1.87, 9.753], [-2.646, -13.091, 9.753], [-1.322, -11.221, 11.059], [-1.322, -7.481, 11.059], [-1.322, -3.74, 11.059], [-1.322, 0.0, 11.059], [-3.967, -11.221, 11.059], [-3.967, -7.481, 11.059], [-3.967, -3.74, 11.059], [-3.967, 0.0, 11.059], [0.012, -11.21, 12.361], [0.011, -7.494, 12.36], [-0.011, -3.729, 12.362], [-0.012, -0.014, 12.361], [-5.27, -9.353, 12.331], [-5.291, -5.612, 12.467], [-5.305, -1.872, 12.33], [-5.29, -13.093, 12.467], [-4.013, -11.135, 13.819], [-4.016, -7.57, 13.822], [-4.04, -3.62, 13.807], [-4.04, -15.087, 13.806], [-1.27, -11.098, 13.791], [-1.273, -7.609, 13.786], [-1.3, -3.648, 13.799], [-1.302, -15.056, 13.798], [-2.602, -11.227, 14.965], [-2.602, -7.473, 14.962], [-2.693, -3.746, 14.967], [-2.694, -14.954, 14.965], [-2.665, -9.35, 15.21], [-2.644, -5.61, 14.772], [-2.63, -1.87, 15.215], [-2.644, -13.091, 14.776], [-2.087, -11.468, 16.656], [-2.08, -7.227, 16.652], [-3.225, -3.994, 16.651], [-3.235, 0.252, 16.65], [-3.325, -9.326, 18.781], [-5.941, -9.324, 18.777], [-4.638, -11.727, 18.784], [-3.292, -14.426, 18.641], [-7.277, -11.837, 18.64], [-5.937, -14.278, 18.782], [-4.63, -16.809, 18.778], [-3.296, -19.319, 18.636], [-7.247, -16.806, 18.781], [-5.936, -19.208, 18.785], [-4.639, -6.801, 18.781], [-7.284, -6.942, 18.644], [-3.306, -7.689, 20.909], [-5.959, -7.649, 20.902], [-4.631, -10.146, 20.934], [-3.297, -12.746, 20.837], [-7.281, -10.224, 20.917], [-5.962, -12.622, 20.886], [-4.618, -15.133, 20.903], [-3.294, -17.707, 20.916], [-7.272, -15.168, 20.907], [-5.944, -17.625, 20.934], [-4.614, -20.105, 20.888], [-7.28, -20.223, 20.836], [-3.304, -6.061, 23.061], [-5.948, -6.061, 23.061], [-4.626, -8.555, 23.061], [-3.304, -11.048, 23.061], [-7.271, -8.555, 23.061], [-5.948, -11.048, 23.061], [-4.626, -13.542, 23.061], [-3.304, -16.036, 23.061], [-7.271, -13.542, 23.061], [-5.948, -16.036, 23.061], [-4.626, -18.529, 23.061], [-7.271, -18.529, 23.061], [-3.303, -9.386, 25.275], [-5.948, -9.386, 25.275], [-4.626, -11.88, 25.275], [-3.303, -14.373, 25.275], [-7.271, -11.88, 25.275], [-5.948, -14.373, 25.275], [-4.626, -16.867, 25.275], [-3.303, -19.36, 25.275], [-7.271, -16.867, 25.275], [-5.948, -19.36, 25.275], [-4.626, -6.893, 25.275], [-7.271, -6.893, 25.275]]}, "structure_relaxed_by_DFT": {"cell_angstrom": [[-5.29, 0.0, 0.0], [0.0, -14.961, 0.0], [0.0, 0.0, 30.775]], "elements": ["O", "O", "O", "O", "Re", "Re", "Re", "Re", "O", "O", "O", "O", "O", "O", "O", "O", "O", "O", "O", "O", "Re", "Re", "Re", "Re", "O", "O", "O", "O", "O", "O", "O", "O", "O", "O", "O", "O", "Re", "Re", "Re", "Re", "O", "O", "O", "O", "O", "O", "O", "O", "O", "O", "O", "O", "Re", "Re", "Re", "Re", "O", "O", "O", "O", "O", "O", "O", "O", "Ir", "Ir", "Ir", "Ir", "Ir", "Ir", "Ir", "Ir", "Ir", "Ir", "Ir", "Ir", "Ir", "Ir", "Ir", "Ir", "Ir", "Ir", "Ir", "Ir", "Ir", "Ir", "Ir", "Ir", "Ir", "Ir", "Ir", "Ir", "Ir", "Ir", "Ir", "Ir", "Ir", "Ir", "Ir", "Ir", "Ir", "Ir", "Ir", "Ir", "Ir", "Ir", "Ir", "Ir", "Ir", "Ir", "Ir", "Ir"], "positions_angstrom": [[-0.023, -11.22, 5.5], [-0.023, -7.48, 5.5], [-0.023, -3.739, 5.5], [-0.023, -14.96, 5.5], [-5.28, -11.224, 7.196], [-5.28, -7.484, 7.196], [-5.28, -3.743, 7.196], [-5.28, -0.003, 7.196], [-5.279, -9.351, 7.261], [-5.279, -5.611, 7.261], [-5.279, -1.871, 7.261], [-5.279, -13.092, 7.261], [-3.839, -11.221, 8.269], [-3.839, -7.48, 8.269], [-3.839, -3.74, 8.269], [-3.839, -14.961, 8.269], [-1.383, -11.221, 8.324], [-1.383, -7.48, 8.324], [-1.383, -3.74, 8.324], [-1.383, -14.961, 8.324], [-2.642, -11.221, 9.772], [-2.642, -7.48, 9.772], [-2.642, -3.74, 9.772], [-2.642, -14.961, 9.772], [-2.646, -9.35, 9.753], [-2.646, -5.61, 9.753], [-2.646, -1.87, 9.753], [-2.646, -13.091, 9.753], [-1.322, -11.221, 11.059], [-1.322, -7.481, 11.059], [-1.322, -3.74, 11.059], [-1.322, 0.0, 11.059], [-3.967, -11.221, 11.059], [-3.967, -7.481, 11.059], [-3.967, -3.74, 11.059], [-3.967, 0.0, 11.059], [0.01, -11.206, 12.357], [0.01, -7.493, 12.357], [-0.01, -3.726, 12.357], [-0.01, -0.012, 12.357], [-5.266, -9.349, 12.312], [-5.29, -5.609, 12.456], [-5.31, -1.868, 12.312], [-5.29, -13.09, 12.456], [-4.014, -11.121, 13.81], [-4.016, -7.575, 13.811], [-3.999, -3.596, 13.758], [-3.999, -15.097, 13.759], [-1.3, -11.072, 13.75], [-1.301, -7.622, 13.75], [-1.283, -3.638, 13.802], [-1.283, -15.058, 13.803], [-2.6, -11.218, 14.942], [-2.6, -7.472, 14.942], [-2.692, -3.738, 14.94], [-2.692, -14.952, 14.941], [-2.662, -9.345, 15.266], [-2.646, -5.605, 14.718], [-2.633, -1.865, 15.262], [-2.642, -13.086, 14.719], [-2.055, -11.513, 16.61], [-2.051, -7.176, 16.61], [-3.231, -4.032, 16.61], [-3.234, 0.305, 16.611], [-3.322, -9.314, 18.669], [-5.937, -9.312, 18.671], [-4.641, -11.741, 18.668], [-3.292, -14.354, 18.577], [-7.276, -11.789, 18.574], [-5.932, -14.32, 18.666], [-4.637, -16.794, 18.672], [-3.299, -19.27, 18.573], [-7.252, -16.794, 18.669], [-5.934, -19.221, 18.668], [-4.643, -6.84, 18.666], [-7.284, -6.874, 18.576], [-3.304, -7.675, 20.801], [-5.955, -7.666, 20.8], [-4.629, -10.185, 20.818], [-3.304, -12.719, 20.746], [-7.276, -10.211, 20.801], [-5.96, -12.667, 20.774], [-4.621, -15.147, 20.8], [-3.299, -17.691, 20.801], [-7.271, -15.156, 20.801], [-5.947, -17.666, 20.818], [-4.616, -20.148, 20.774], [-7.272, -20.199, 20.746], [-3.304, -6.074, 22.946], [-5.949, -6.074, 22.946], [-4.627, -8.567, 22.946], [-3.304, -11.061, 22.946], [-7.272, -8.567, 22.946], [-5.949, -11.061, 22.946], [-4.627, -13.554, 22.946], [-3.304, -16.048, 22.946], [-7.272, -13.554, 22.946], [-5.949, -16.048, 22.946], [-4.627, -18.541, 22.946], [-7.272, -18.541, 22.946], [-3.304, -9.398, 25.159], [-5.949, -9.398, 25.159], [-4.627, -11.892, 25.159], [-3.304, -14.385, 25.159], [-7.272, -11.892, 25.159], [-5.949, -14.385, 25.159], [-4.627, -16.879, 25.159], [-3.304, -19.372, 25.159], [-7.272, -16.879, 25.159], [-5.949, -19.372, 25.159], [-4.627, -6.905, 25.159], [-7.272, -6.905, 25.159]]}, "notes_on_the_results": {"warnings": ["The film wasn't laid on the reconstruction whose surface energy is given, but on a costlier one. On the lower one its height, its structure and any barrier could differ a good deal."], "why_null": "Values of work_of_adhesion_J_per_m2, work_to_part_J_per_m2, work_to_part_before_sides_relax_J_per_m2, work_to_part_by_PET_MAD_J_per_m2, given_back_as_sides_relax_J_per_m2 and contact_angle_degrees that aren't known to be sound are left out."}, "run_times": ["search of a film's placings with PET-MAD (112 atoms): 135 s on 16 vCPUs (AMD EPYC).", "r²SCAN+rVV10 relaxation of a slab, 5 runs (48 to 112 atoms): 28 to 717 s each on 16 vCPUs (AMD EPYC)."]}